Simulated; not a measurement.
{"formula": "RbPN2", "space_group": "C2/c", "property": "orbital make-up of the electronic states", "method": {"name": "r²SCAN, with Löwdin's projections of the states", "program": "our DFT code", "known_error": "In our tests on 61 crystals, our DFT code and VASP agreed within 0.05 eV on a centre and 1 point on a share nine times in ten, but another choice of orbitals often changes a share by 10 to 60% of itself, and typically moves a centre by 0.1 eV, or by 0.3 for an early metal's d and 0.7 for a metal's p."}, "notes": ["Our DFT code projects the states on free atoms' orbitals, made orthogonal by Löwdin's method, and our own script averages over energy, so counts and shares are approximate.", "A shell's centre is the mean energy of the middle 80% of its filled states, over all its element's atoms, and its marks are the means around their 10% and 90% points. Its count includes its share of the bonds, so a formally empty shell has one too.", "What a shell has below the lowest energy that is counted, as in the 2s bands of N, O and F, is left out, so its count can be short.", "Energies are from the valence-band top, and states are counted down to −12 eV, or −17 for Rb 4p. A shell may have gaps between its marks, so its centre is a mean and needn't be a level. Weight in a distant band can pull a mark far out, and the centre too.", "The shares of the highest filled and the lowest empty state are means over any states that are degenerate with them. Those within 0.3 eV can differ, since a flatter band nearby can outweigh that state.", "These states are calculated without spin–orbit coupling, which would split Rb 4p.", "The remaining notes are on the crystal's structure and ground state.", "The gap in r²SCAN is typically 20 to 30% too narrow, by our tests."], "caution": "Some of these results are doubtful; see the notes after them.", "structure": {"cell": {"a": 6.329, "b": 10.586, "c": 4.519, "beta": 110.08}, "sites": [["Rb", "4e", 0, 0.1551, 0.25], ["P", "4e", 0, 0.5016, 0.25], ["N", "8f", 0.1472, 0.4198, 0.0732]], "relaxed_in": "r²SCAN", "starting_structure": "a calculated one from the Open Quantum Materials Database"}, "values": {"filled_shells": {"Rb 4p": {"electrons_per_atom": 6.0, "centre_eV": -10.75, "lower_mark_eV": -11.1, "upper_mark_eV": -10.5}, "P 3p": {"electrons_per_atom": 1.3, "centre_eV": -5.95, "lower_mark_eV": -7.4, "upper_mark_eV": -3.3}, "N 2p": {"electrons_per_atom": 4.3, "centre_eV": -3.33, "lower_mark_eV": -7.4, "upper_mark_eV": -1.1}}, "shares_within_0.3_eV_of_the_valence_band_top_percent": {"N 2p": 98, "the rest": 2}, "shares_within_0.3_eV_of_the_conduction_band_bottom_percent": {"N 2p": 2, "the rest": 98}, "shares_of_the_highest_filled_state_percent": {"N 2p": 98, "the rest": 2}, "shares_of_the_lowest_empty_state_percent": {"the rest": 100}}, "ground_state": {"method": "r²SCAN", "program": "our DFT code", "energy_above_hull_meV_per_atom": 27, "magnetic_order": "none"}, "notes_on_the_results": {"notes": ["The highest energy at which Rb 4p holds most of the states is −10.39 eV, with no empty range between that and the next filled states.", "The rest of the states lies in shells that aren't named, such as most elements' outer s, or in no orbital, as between the atoms. At the conduction-band bottom it is so large that the named shells are a poor description. Most metals' empty p shells aren't projected on, so their neighbours' counts and shares take in part of that weight.", "The remaining notes are on the crystal's structure and ground state.", "The crystal lies 27 meV per atom above another structure of this formula, one from our own calculations in space group Cmce."]}, "run_times": {"this_property": ["Our DFT code, r²SCAN single point with density of states (8 atoms, 150 k-points, 1,573-point k-mesh for the density of states): 16 s on 16 vCPUs (Intel Xeon)."]}}